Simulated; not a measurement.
{"formula": "CaGeO3", "space_group": "Pnma", "property": "point defect", "of": {"defect": "O vacancy", "site": ["O", "8d", 0.2145, 0.5351, 0.7136]}, "method": {"name": "DD-RSH-CAM supercell at one k-point, with the atoms held where r²SCAN left them after a search in PBEsol, and corrected for its size", "program": "VASP 6.6.1, with our DFT code for the band gap and the permittivities, and pydefect 0.10.1 for the correction", "known_error": "Seven anion vacancies' levels were 0.2 eV from measured ones on average."}, "notes": ["Charges from +2 to −2 were calculated, in a supercell of 80 atoms whose images lie 10.5 Å apart. There, at one mean-value k-point, away from Γ, VASP relaxed eleven defect structures with PBEsol, and then, with r²SCAN, the best at each charge that the defect held. A relaxation stops, often at its first step in the second functional, once it is predicted to gain under 4 meV more in the first or 8 meV in the second, and that gain is counted. One that runs out of steps may have up to 50 meV left. The size correction (after Kumagai and Oba) uses a static permittivity of 17.1 to 19.0 by axis. Of two sites it is on the one that is lowest at a charge of +2, by 0.01 eV in PBEsol. Its other charges were started only there, and on another site its levels may differ.", "The remaining notes are on the crystal's structure and ground state.", "A real form can lie above another if it is made at high pressure or temperature. DFT can also misrank two forms, as r²SCAN puts rutile above anatase, and hcp Co above bcc.", "The gap in r²SCAN is typically 20 to 30% too narrow, by our tests."], "caution": "Some of these results are doubtful; see the notes after them.", "structure": {"cell": {"a": 5.285, "b": 7.449, "c": 5.261}, "sites": [["Ca", "4c", 0.035, 0.25, 0.493], ["Ge", "4a", 0, 0, 0], ["O", "4c", 0.4882, 0.25, 0.5676], ["O", "8d", 0.2145, 0.5351, 0.7136]], "relaxed_in": "r²SCAN", "starting_structure": "a calculated one from the Materials Project"}, "values": {"host_band_gap_eV": 5.18, "stable_charges": [2, 0, -1, -2], "further_charges_may_be_stable": true, "transition_levels": [{"charges": "+2/0", "above_valence_band_eV": 4.17, "below_conduction_band_eV": 1.0}, {"charges": "0/-1", "above_valence_band_eV": 5.09, "below_conduction_band_eV": 0.09}, {"charges": "-1/-2", "above_valence_band_eV": 5.14, "below_conduction_band_eV": 0.04}]}, "ground_state": {"method": "r²SCAN", "program": "our DFT code", "energy_above_hull_meV_per_atom": 65, "magnetic_order": "none"}, "notes_on_the_results": {"notes": ["VASP then ran DD-RSH-CAM on five of the defect's structures and on the perfect cell, with the atoms held. Those are the states that were stable in r²SCAN or might become so, and the hybrid hasn't tested any other charge. The valence-band top is the perfect cell's highest level, moved by r²SCAN's step from its k-point to the true top, and the gap of 5.2 eV is DD-RSH-CAM's by our DFT code. DD-RSH-CAM's share of exact exchange falls from 100% at short range to 24% at long range, which is the inverse of the crystal's electronic permittivity, and is half way between at 0.3 Å.", "As the Fermi level rises through the gap, the defect's charge goes from +2 to 0, then −1, then −2. (+2/0) lies 4.17 eV above the valence-band top and 1.00 eV below the conduction-band bottom. It takes more than one electron at once, but there the charge +1 lies 0.00 eV higher, so near that a negative U isn't shown. (0/−1) lies 5.09 eV above the valence-band top and 0.09 eV below the conduction-band bottom. (−1/−2) lies 5.14 eV above the valence-band top and 0.04 eV below the conduction-band bottom.", "Counting from the valence-band top, the study from r²SCAN's energies, in HSE06's gap of 3.9 eV, has (+2/+1) at 3.06 eV; (+1/0) at 3.07 eV. That puts (+2/+1) 0.83 eV and (+1/0) 0.81 eV below HSE06's conduction-band bottom.", "At a charge of +2, its 2 nearest Ge (at first 1.90 Å away) move about 0.2 Å outwards. At a charge of 0, its 2 nearest Ge (at first 1.90 Å away) move about 0.05 Å inwards. At a charge of −1, with one unpaired electron and 42% of the atoms' spin on two Ge, its 2 nearest Ge (at first 1.90 Å away) move about 0.1 Å inwards. At a charge of −2, its 2 nearest Ge (at first 1.90 Å away) move about 0.15 Å inwards.", "At a charge of +1, DD-RSH-CAM leaves a force of 0.8 eV/Å, net of any in the perfect cell, on an atom of a localised state that misses being stable by 0.00 eV, so that state might gain up to some tenths of an eV by relaxing.", "That near the conduction-band bottom, and at so high a charge, (−1/−2) may not lie in the gap at all, given the error of the correction for the cell's size.", "The charge −1 is stable by only 0.02 eV, which is within this method's error, so it may not be stable at all. In our tests on nine oxides of Zn, Cd or main-group metals, DD-RSH-CAM's gap was always wider than the measured one, by 0.7 eV on average. So this gap may be too wide, and levels may lie nearer one edge or both than is given.", "The remaining notes are on the crystal's structure and ground state.", "The crystal lies 65 meV per atom above another structure of this formula, one from the Materials Project in space group I4_1/a."]}, "run_times": {"this_property": ["Our DFT code, r²SCAN DFPT permittivity and Born charges with their ground state (20 atoms, 72 k-points, further k-points of its own for the field's response): 26 s on 16 vCPUs (AMD EPYC).", "Our DFT code, RPA@r²SCAN dielectric matrix at one q-point with its ground state (20 atoms, 4 k-points, 864 empty bands, 150 eV screening cutoff): 18 s on 16 vCPUs (AMD EPYC).", "Our DFT code, DD-RSH-CAM single point (20 atoms, 54 k-points): 56 s on 16 vCPUs (AMD EPYC).", "Our DFT code, r²SCAN single point (20 atoms, 54 k-points): 9 s on 4 vCPUs (AMD EPYC).", "Our DFT code, HSE06 single point (20 atoms, 54 k-points): 46 s on 16 vCPUs (AMD EPYC).", "Our DFT code, r²SCAN single point with band energies (20 atoms, 96 k-points, bands at 4 k-points): 15 s on 4 vCPUs (AMD EPYC).", "Our DFT code, r²SCAN DFPT Γ-point phonons, permittivity and Born charges with their ground state (20 atoms, 72 k-points, further k-points of its own for the field's response): 61 s on 16 vCPUs (AMD EPYC).", "pydefect, finite-size charge corrections, 17 runs: 2 to 3 s each on 4 vCPUs, summing to 39 s.", "Its runs, timed or not, include those on the perfect crystal, and the semilocal search for the defect's structures."]}}